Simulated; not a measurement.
{"formula": "Li2CoRh2O6", "space_group": "C2/m", "property": "orbital make-up of the electronic states", "method": {"name": "r²SCAN+U (U = 2.3 eV on Co), with Löwdin's projections of the states", "program": "our DFT code", "known_error": "In our tests on eleven compounds of Cr to Ni, VASP's U, which acts on other orbitals than our DFT code's, gave the d states 1 to 9 points more of the valence edge, in one made the lowest empty state another band's, and moved the d states' centre up by up to 0.4 eV and the anion's p down by up to 0.6 in the five where those were compared, while another choice of orbitals often changes a share by 10 to 60% of itself."}, "notes": ["Our DFT code projects the states on free atoms' orbitals, made orthogonal by Löwdin's method, and our own script averages over energy, so counts and shares are approximate.", "A shell's centre is the mean energy of the middle 80% of its filled states, over all its element's atoms, and its marks are the means around their 10% and 90% points. Its count includes its share of the bonds, so a formally empty shell has one too.", "What a shell has below the lowest energy that is counted, as in the 2s bands of N, O and F, is left out, so its count can be short.", "Energies are from the valence-band top, and states are counted down to −12 eV. A shell may have gaps between its marks, so its centre is a mean and needn't be a level. Weight in a distant band can pull a mark far out, and the centre too.", "The U lowers the filled states of the shell that it acts on and raises the empty ones, so these figures depend on its size.", "The shares of the highest filled and the lowest empty state are means over any states that are degenerate with them. Those within 0.3 eV can differ, since a flatter band nearby can outweigh that state.", "The rest of the states lies in shells that aren't named, such as most elements' outer s, or in no orbital, as between the atoms. Most metals' empty p shells aren't projected on, so their neighbours' counts and shares take in part of that weight.", "The remaining notes are on the crystal's structure and ground state.", "r²SCAN+U can choose the wrong magnetic order, or give one to a crystal that really has none."], "caution": "The crystal's structure or ground state is in some doubt; see the notes after the results.", "structure": {"cell": {"a": 5.207, "b": 8.558, "c": 5.079, "beta": 108.67}, "sites": [["Li", "4g", 0, 0.1659, 0], ["Co", "2c", 0, 0, 0.5], ["Rh", "4h", 0, 0.342, 0.5], ["O", "4i", 0.2266, 0, 0.2715], ["O", "8j", 0.2257, 0.1662, 0.7114]], "relaxed_in": "r²SCAN+U (U = 2.3 eV on Co)", "starting_structure": "a calculated one from the Alexandria database"}, "values": {"filled_shells": {"Co 3d": {"electrons_per_atom": 7.2, "centre_eV": -2.76, "lower_mark_eV": -5.8, "upper_mark_eV": -1.3}, "Rh 4d": {"electrons_per_atom": 7.1, "centre_eV": -2.98, "lower_mark_eV": -6.5, "upper_mark_eV": -0.4}, "O 2p": {"electrons_per_atom": 4.9, "centre_eV": -4.18, "lower_mark_eV": -6.5, "upper_mark_eV": -1.3}}, "shares_within_0.3_eV_of_the_valence_band_top_percent": {"Rh 4d": 57, "O 2p": 36, "Co 3d": 4, "the rest": 3}, "shares_within_0.3_eV_of_the_conduction_band_bottom_percent": {"Rh 4d": 66, "O 2p": 29, "Co 3d": 2, "the rest": 2}, "shares_of_the_highest_filled_state_percent": {"Rh 4d": 51, "O 2p": 41, "Co 3d": 6, "the rest": 3}, "shares_of_the_lowest_empty_state_percent": {"Rh 4d": 65, "O 2p": 29, "Co 3d": 4, "the rest": 2}}, "ground_state": {"method": "r²SCAN+U", "program": "our DFT code", "energy_above_hull_meV_per_atom": 49, "magnetic_order": "antiferromagnetic", "kind_of_order_is_decided_in_this_method": false}, "notes_on_the_results": {"notes": ["The remaining notes are on the crystal's structure and ground state.", "The magnetic order is undecided, since the lowest states are too close to rank with confidence.", "The gap depends on the order: in r²SCAN+U and on the same k-points, another state, with a net moment of 1.0 μB per formula unit, has a gap that is 0.09 eV narrower.", "The crystal has moments on Rh, which has no U, and in our tests on such compounds the gap in r²SCAN+U was typically a third of HSE06's.", "The ground state leaves out spin–orbit coupling, which is strong on Rh, and can change or remove the moments, and with them the order and any gap."]}, "run_times": {"this_property": ["Our DFT code, r²SCAN+U single point with density of states (22 atoms, 147 k-points, 1,014-point k-mesh for the density of states, spin-polarised): 1.8 min on 16 vCPUs (Intel Xeon)."]}}